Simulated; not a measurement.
{"formula": "TiCo", "space_group": "Pm-3m", "property": "surface energy and work function", "of": {"face": "(1 1 1)", "termination": "half a plane of Ti, with Co at 0.86 Å beneath it as cut"}, "method": {"name": "r²SCAN on a slab", "program": "dft", "known_error": "In our r²SCAN tests on four faces of Fe and Ni, work functions were 0.25 to 1.0 eV too low, and Fe's mean surface energy matched measurement; other magnets' are untested."}, "notes": ["The slab was started in the crystal's magnetic order, and no other was tried at the face.", "The surface stress is rough: in our test on one face of a metal, it went from 0.8 to 1.9 N/m with the mesh and the thickness.", "The moments are sizes, for each element's outermost atoms, however deep those lie. Each is within a sphere whose radius is about 0.4 of its atom's shortest bond, so a change in that bond at the face changes the value by that alone.", "The cut leaves half of one plane on each side, and a face that ends in a whole plane can have very different values.", "The cut breaks 38.8 Ti–Co (2.59 Å), 19.4 Co–Co (2.99 Å) and 19.4 Ti–Ti (2.99 Å) bonds per nm², for the two new faces together.", "The slab is bare and stoichiometric. A learned potential (PET-OMat) chose its cut and starting positions, from which r²SCAN relaxed it. A reconstruction may have been missed, and no other thickness was tried.", "The remaining notes are on the crystal's structure and ground state.", "r²SCAN can give a metal moments that are too large, or that the real one lacks, and can choose the wrong order."], "structure": {"cell": {"a": 2.988}, "sites": [["Ti", "1a", 0, 0, 0], ["Co", "1b", 0.5, 0.5, 0.5]], "relaxed_in": "r²SCAN", "starting_structure": "a calculated one from the Materials Project", "slab": {"atoms": 28, "thickness_A": 12.1, "surface_cell": {"a": 4.23, "b": 7.32, "gamma": 90.0}}}, "values": {"surface_energy_J_per_m2": 2.77, "work_function_eV": 3.35, "tensile_surface_stress_averaged_over_directions_N_per_m": 2.3, "outer_atoms_move_out_from_slab_middle_A": {"Ti": -0.13}, "moment_within_spheres_of_topmost_atoms_μB": {"Co": 0.92}, "their_moment_within_spheres_in_the_crystal_μB": {"Co": 1.4}}, "ground_state": {"method": "r²SCAN", "program": "dft", "energy_above_hull_meV_per_atom": 0, "magnetic_order": "ferromagnetic"}, "notes_on_the_results": {"notes": ["Another cut of this face gives 2.71 J/m², as the mean of its two sides.", "Another cut of this face gives 2.71 J/m²."]}, "run_times": {"this_property": ["The learned potential PET-OMat, first guess at the structure, which DFT may not use (2 atoms): 4 s on 4 vCPUs (AMD EPYC).", "The learned potential PET-OMat, screening and relaxations of candidate slabs, 3 runs (at most 96 atoms): from 17 s (1 face) to 32 s (7 faces) on 16 vCPUs (AMD EPYC), summing to 67 s.", "r²SCAN relaxation in a fixed cell, 6 runs (spin-polarised, cell with vacuum): from 50 s (10 atoms, 169 k-points, 4 steps) to 10 min (28 atoms, 45 k-points, 5 steps) on 16 vCPUs, summing to 26 min.", "r²SCAN single point, 6 runs (spin-polarised, cell with vacuum): from 37 s (14 atoms, 169 k-points) to 6.7 min (28 atoms, 104 k-points) on 16 vCPUs, summing to 17 min.", "r²SCAN single point, 5 runs (spin-polarised): from 16 s (2 atoms, 7,942 k-points) to 2.5 min (4 atoms, 3,952 k-points) on 4 vCPUs (AMD EPYC), summing to 5.0 min.", "Together these used 12 vCPU-hours.", "These runs were for 6 cuts of its faces together."]}}